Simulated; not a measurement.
{"formula": "Sr4Ag5Zn2", "space_group": "P2/m", "property": "orbital make-up of the electronic states", "method": {"name": "r²SCAN, with Löwdin's projections of the states", "program": "our DFT code", "known_error": "In our tests on 61 crystals, our DFT code and VASP agreed within 0.05 eV on a centre and 1 point on a share nine times in ten, but another choice of orbitals often changes a share by 10 to 60% of itself, and typically moves a centre by 0.1 eV, or by 0.3 for an early metal's d and 0.7 for a metal's p."}, "notes": ["Our DFT code projects the states on free atoms' orbitals, made orthogonal by Löwdin's method, and our own script averages over energy, so counts and shares are approximate.", "A shell's centre is the mean energy of the middle 80% of its filled states, over all its element's atoms, and its marks are the means around their 10% and 90% points. Its count includes its share of the bonds, so a formally empty shell has one too.", "In our tests against measurement (in arXiv:1505.05245 and arXiv:2007.11150), r²SCAN put the d states of Zn and Cd 1.6 to 3.2 eV too high.", "Energies are from the Fermi level, and states are counted down to −12 eV, or −17 for Zn 3d. A shell may have gaps between its marks, so its centre is a mean and needn't be a level. Weight in a distant band can pull a mark far out, and the centre too.", "Densities of states are of both spins, and are converged to about 5%, except beside narrow peaks and in dips. Those at the Fermi level are averaged over about 0.1 eV, so beside a steep edge they take in its tail.", "The empty d shell of Sr is projected on for the shares, and not for the counts.", "The d shell of Sr is wide enough to take in part of the neighbours' states, so its weight at the Fermi level can be too high."], "caution": "Some of these results are doubtful; see the notes after them.", "structure": {"cell": {"a": 7.558, "b": 4.527, "c": 8.645, "beta": 91.44}, "sites": [["Sr", "2m", 0.2384, 0, 0.3728], ["Sr", "2m", 0.2697, 0, 0.8684], ["Ag", "1b", 0, 0.5, 0], ["Ag", "2n", 0.0783, 0.5, 0.6508], ["Ag", "2n", 0.3736, 0.5, 0.1221], ["Zn", "2n", 0.4242, 0.5, 0.6261]], "relaxed_in": "r²SCAN", "starting_structure": "a calculated one from the Alexandria database"}, "values": {"filled_shells": {"Ag 4d": {"electrons_per_atom": 9.9, "centre_eV": -5.05, "lower_mark_eV": -5.6, "upper_mark_eV": -4.4}, "Zn 3d": {"electrons_per_atom": 10.0, "centre_eV": -7.57, "lower_mark_eV": -7.9, "upper_mark_eV": -7.3}}, "states_at_the_fermi_level_per_eV_per_atom": 0.47, "mean_states_per_eV_per_atom_in_ranges_from_the_fermi_level": {"−1.5 to 0 eV": 0.35, "−0.3 to 0 eV": 0.43, "0 to 0.3 eV": 0.53, "0 to 1.5 eV": 0.69}, "shares_at_the_fermi_level_percent": {"Sr 4d": 46, "Ag 4d": 3, "the rest": 52}, "states_at_the_fermi_level_per_eV_per_atom_of_its_element": {"Sr 4d": 0.59, "Ag 4d": 0.026, "Zn 3d": 0.006}}, "ground_state": {"method": "r²SCAN", "program": "our DFT code", "energy_above_hull_meV_per_atom": 52, "magnetic_order": "none"}, "notes_on_the_results": {"notes": ["Within 1.5 eV of the Fermi level the density of states, per eV and atom and averaged over about 0.1 eV, is highest (0.87) at +0.85 eV. Within 1.5 eV of the Fermi level it is lowest (0.30) at −0.60 eV.", "The rest of the states lies in shells that aren't named, such as most elements' outer s, or in no orbital, as between the atoms. At the Fermi level it is so large that the named shells are a poor description. Most metals' empty p shells aren't projected on, so their neighbours' counts and shares take in part of that weight."]}, "run_times": {"this_property": ["Our DFT code, r²SCAN single point with density of states, 2 runs (11 atoms, 160 k-points, 1,080-point k-mesh for the density of states): 46 to 47 s each on 16 vCPUs (AMD EPYC).", "Of these, the runs added for the analysis of the shells (methods run: r²SCAN) used 13 vCPU-minutes.", "Of these, the runs added for the analysis of the Fermi level (methods run: r²SCAN) used 12 vCPU-minutes.", "A calculation may also rest on runs that weren't added for it."]}}